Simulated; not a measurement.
{"formula": "Sr2Pt3AlSi4", "space_group": "P-4m2", "property": "optical response and colour of a metal", "method": {"name": "r²SCAN", "program": "dft", "known_error": "In our tests on 21 metals, its reflectance near 633 nm missed the measured one by 4 percentage points in the median, but by 19 to 28 in copper, TiN and AuAl₂, and in an earlier test by 38 in VN."}, "notes": ["The spectrum is that of independent particles, without local fields or spin–orbit coupling. The free electrons' damping isn't calculated, but taken as 0.1 eV. The transitions between bands are smeared by 0.1 eV, and their lifetimes, which would smooth peaks and dips, are left out.", "A reflectance is a flat surface's at normal incidence, and the colour is that of its mirror reflection in daylight. They and ε are means over polarisations. The film is free-standing and has that mean ε, and the sunlight is AM1.5G. The sphere is far smaller than the wavelength, and a value for a range is a mean over photon energy.", "The lowest plasmon is taken as the first energy at which ε₁ rises through zero with an ε₂ under 2, or under 5 if that zero is sharp. The strongest peak of energy loss can lie far higher. Over 8 eV ε₁ often grazes zero, so the plasmon can be many eV wide, and another zero could have counted. Its energy hasn't been tested against measurement."], "values": {"unscreened_plasma_energy_of_free_electrons_eV": 4.94, "least_unscreened_plasma_energy_over_polarisations_eV": 3.39, "polarisation_of_plasmon_and_onset": "across c", "lowest_plasmon_eV": 15.97, "interband_onset_eV": null, "reflectance_percent": {"450 nm": 38, "550 nm": 47, "633 nm": 59, "650 nm": 61}, "permittivity_at_633_nm": {"ε1": -6.5, "ε2": 11}, "interband_ε2": {"0.5 eV": 71, "0.75 eV": 33, "1 eV": 24, "1.25 eV": 19, "1.5 eV": 19, "2 eV": 10, "3 eV": 9.1, "5 eV": 7.5}, "plasmonic_quality_−ε1/ε2_at_633_nm": 0.59, "colour_CIELAB": {"L*": 75, "a*": 6, "b*": 10, "C*": 11}, "sunlight_absorbed_by_an_opaque_piece_percent": 41, "daylight_through_a_10_nm_film_percent": 41, "width_of_hyperbolic_range_eV": 0.0, "absorption_of_a_small_sphere_in_water_um2_per_um3": {"400 to 700 nm": 24, "700 to 1350 nm": 6.4}, "mean_interband_ε2_from_800_to_2500_nm": 30}, "structure": {"cell": {"a": 4.231, "c": 10.319}, "sites": [["Sr", "2g", 0, 0.5, 0.2545], ["Pt", "1a", 0, 0, 0], ["Pt", "2g", 0, 0.5, 0.6187], ["Al", "1b", 0.5, 0.5, 0], ["Si", "1c", 0.5, 0.5, 0.5], ["Si", "1d", 0, 0, 0.5], ["Si", "2g", 0, 0.5, 0.8594]], "relaxed_in": "r²SCAN", "starting_structure": "a calculated one from the Alexandria database"}, "ground_state": {"method": "r²SCAN", "program": "dft", "energy_above_hull_meV_per_atom": 36, "magnetic_order": "none"}, "notes_on_the_results": {"notes": ["The free electrons' plasma energy is 4.94 eV (5.6 across c and 3.4 along c). The plasmon is given for light polarised across c, where the crystal conducts best. That polarisation's ε₁ first rises through zero at 2.41 eV, but with an ε₂ of 9.4 that is too damped to count as a plasmon. The lowest zero that is sharp, or has little loss, is the plasmon at 15.97 eV.", "For light polarised across c, the ε₂ of the transitions between bands is already over 1 at 0.3 eV, the lowest energy that is looked at, so no onset is given. A clear window, in which it stays under 1 just above the plasmon, is looked for only where the plasmon lies under 5 eV.", "The absorption of a small sphere of it in water has no strong, clear peak between 0.5 and 5 eV, but rises to 57 μm² per μm³ by 5 eV. The sphere's plasmon needs ε₁ near −3.5 and a small ε₂.", "From 5.07 eV to 5.97 eV, ε₁ is negative for one polarisation and positive for another, and that is the widest of several such stretches. But to count as hyperbolic it has to be larger in size than ε₂ in both, and no such range is 0.05 eV wide. Within that stretch it comes nearest at 5.72 eV, where ε is 0.64 + 6.3i across c and −0.69 + 6.4i along c."]}, "run_times": {"this_property": ["r²SCAN single point with independent-particle optics (10 atoms, 300 k-points, 75-point k-mesh for the optics, 129 bands, k·p interpolation between the k-points): 79 s on 4 vCPUs (AMD EPYC)."]}}